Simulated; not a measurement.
{"formula": "RbKCd2P2", "space_group": "P-3m1", "property": "relaxed structure and formation energy", "method": {"name": "r²SCAN+rVV10", "program": "dft"}, "notes": ["A learned potential took the relaxation's first steps, and DFT finished it. No distortion of lower symmetry was looked for, except any that an order of spins or orbitals brings, so the crystal may be unstable against one.", "The hull is built from a list of measured and predicted phases of these elements, in the same method. Most of those were relaxed by a learned potential and then loosely by DFT, which in a few left the potential's cell as it was.", "The formation energy is relative to bcc Rb, bcc K, hcp Cd and black P (measured enthalpies usually start from red P or else from white P, which lies higher).", "Our list of phases has no other structure of this formula, so none was compared."], "caution": "Some of these results are doubtful; see the notes after them.", "structure": {"cell": {"a": 4.393, "c": 10.134}, "sites": [["Rb", "1a", 0, 0, 0], ["K", "1b", 0, 0, 0.5], ["Cd", "2d", "1/3", "2/3", 0.2606], ["P", "2d", "1/3", "2/3", 0.7409]], "relaxed_in": "r²SCAN+rVV10", "before_relaxation": {"source": "a calculated one from the Alexandria database", "space_group": "P-3m1", "cell": {"a": 4.442, "c": 10.481}, "sites": [["Rb", "1a", 0, 0, 0], ["K", "1b", 0, 0, 0.5], ["Cd", "2d", "1/3", "2/3", 0.2601], ["P", "2d", "1/3", "2/3", 0.7417]]}}, "values": {"formation_energy_eV_per_atom": -0.46, "energy_above_hull_meV_per_atom": 13, "cohesive_energy_eV_per_atom": 2.38, "band_gap_eV": 0.71, "gap_is_direct": true, "least_direct_gap_eV": 0.71, "density_g_per_cm3": 4.03, "volume_Å3_per_atom": 28.22, "magnetic_order": "none", "dimensions_of_bonding": 3, "is_polar": false, "nearest_neighbours_Å": {"Cd–P": 2.54, "K–Cd": 3.51, "Rb–P": 3.65}, "neighbours": {"Rb": "6 P at 3.65 Å and 6 Cd at 3.66 Å", "K": "6 Cd at 3.51 Å and 6 P at 3.52 Å [KP₆ octahedron, angles 77 to 103°]", "Cd": "3 P at 2.54 Å and 3 K at 3.51 Å [CdP₃ trigonal plane]", "P": "3 Cd at 2.54 Å, 3 K at 3.52 Å and 3 Rb at 3.65 Å [PCd₃K₃Rb₃ tricapped trigonal prism]"}, "lowest_mixture_of_other_formulas": [{"formula": "KCdP", "space_group": "P4/nmm", "share_of_atoms": 0.5, "formation_energy_eV_per_atom": -0.481, "structure_is_by_analogy": true}, {"formula": "RbCdP", "space_group": "P4/nmm", "share_of_atoms": 0.5, "formation_energy_eV_per_atom": -0.465, "structure_is_from": "Alexandria"}], "energy_above_that_mixture_meV_per_atom": 13}, "notes_on_the_results": {"notes": ["Through its 3 P, Cd shares corners with 6 Cd (Cd–P–Cd 120°). That count leaves out Rb and K.", "No moments survive from a start with parallel spins.", "The band gap is direct, at Γ.", "At its size, the gap in r²SCAN+rVV10 is typically 20 to 40% too narrow, by our tests, and can be under half the real one."], "on_the_method": {"known_error": "On compounds with a large volume per atom in our tests, it missed measured formation enthalpies by 0.06 eV per atom and volumes by 1.7% on average. Its competing phases and elements may have used any of our builds. Put on one zero, their energies agreed within 0.13 meV per atom in nine of ten, but about one magnetic run in fifty ended in another state."}}, "run_times": {"relaxation_and_ground_state": ["The learned potential PET-MAD, first guess at the structure, which DFT may not use (6 atoms): 15 s on 4 vCPUs (AMD EPYC).", "r²SCAN+rVV10 single point, 3 runs (6 atoms): from 9 s (243 k-points) to 16 s (81 k-points, spin-polarised) on 4 vCPUs (Intel Xeon), summing to 36 s.", "r²SCAN+rVV10 relaxation (6 atoms, 144 k-points, 5 steps): 15 s on 4 vCPUs (Intel Xeon).", "r²SCAN+rVV10 single point with band energies, 2 runs (6 atoms, 144 k-points): 8 s (bands at 3 k-points) and 25 s (bands at 112 k-points) on 4 vCPUs (Intel Xeon).", "Together these used 6.6 vCPU-minutes."]}}